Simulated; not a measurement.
{"formula": "C17H15CuNO4", "space_group": "P-1", "property": "electric field gradients and quadrupole couplings", "method": {"name": "r²SCAN+rVV10", "program": "dft", "known_error": "In our tests on 74 crystals, none a known magnet or with a U, 83 quadrupole couplings lay typically 10% from the measured ones, but small ones can be far off, and in four salts with nearly degenerate d orbitals Fe's Mössbauer splittings were mostly 1.6 to 3 times too large."}, "notes": ["The gradients are for atoms at rest. Vzz is the tensor's principal value of largest size. A coupling is the size of eQVzz/h, for the isotope's tabulated quadrupole moment Q (Stone, IAEA, INDC(NDS)-0833, 2021). A site's number counts its element's sites in the structure's order.", "The gradients are those of the magnetic state, whose order, uneven filling of the orbitals or slight distortion can give a site a gradient or an asymmetry that the structure's symmetry forbids. Where it makes a site's atoms differ, the largest is given. An NQR line leaves out the hyperfine field of that order, which would split it.", "Our tests had no ²H, and no ¹⁴N in a molecule. Where water or a CH₃, NH₃ or NH₄ group turns, a measured coupling is an average, and can be far smaller.", "The remaining notes are on the crystal's structure and ground state.", "r²SCAN binds monovalent Cu in oxides too weakly against divalent Cu and the metal, by about 0.1 eV for each Cu atom in our test against measurement. So it makes Cu₂O unstable against CuO and Cu, though the real one is stable.", "Without a U, the gap in r²SCAN+rVV10 of a compound with moments on an open d shell can be several times too narrow.", "r²SCAN+rVV10 can choose the wrong magnetic order, or give one to a crystal that really has none."], "caution": "Some of these results are doubtful; see the notes after them.", "values": {"sites": {"N": {"Vzz_1e21_V_per_m2": -7.34, "asymmetry": 0.12, "isotope": "14N", "quadrupole_coupling_size_MHz": 3.63, "highest_NQR_line_MHz": 2.83}, "H1": {"Vzz_1e21_V_per_m2": 2.87, "asymmetry": 0.07, "isotope": "2H", "quadrupole_coupling_size_MHz": 0.198, "highest_NQR_line_MHz": 0.152}, "H2": {"Vzz_1e21_V_per_m2": 2.88, "asymmetry": 0.08, "isotope": "2H", "quadrupole_coupling_size_MHz": 0.199, "highest_NQR_line_MHz": 0.153}, "H3": {"Vzz_1e21_V_per_m2": 2.77, "asymmetry": 0.02, "isotope": "2H", "quadrupole_coupling_size_MHz": 0.192, "highest_NQR_line_MHz": 0.145}, "H4": {"Vzz_1e21_V_per_m2": 2.91, "asymmetry": 0.06, "isotope": "2H", "quadrupole_coupling_size_MHz": 0.201, "highest_NQR_line_MHz": 0.154}, "H5": {"Vzz_1e21_V_per_m2": 2.76, "asymmetry": 0.08, "isotope": "2H", "quadrupole_coupling_size_MHz": 0.191, "highest_NQR_line_MHz": 0.147}, "H6": {"Vzz_1e21_V_per_m2": 2.87, "asymmetry": 0.03, "isotope": "2H", "quadrupole_coupling_size_MHz": 0.198, "highest_NQR_line_MHz": 0.15}, "H7": {"Vzz_1e21_V_per_m2": 2.89, "asymmetry": 0.07, "isotope": "2H", "quadrupole_coupling_size_MHz": 0.2, "highest_NQR_line_MHz": 0.154}, "H8": {"Vzz_1e21_V_per_m2": 2.83, "asymmetry": 0.02, "isotope": "2H", "quadrupole_coupling_size_MHz": 0.196, "highest_NQR_line_MHz": 0.148}, "H9": {"Vzz_1e21_V_per_m2": 2.87, "asymmetry": 0.07, "isotope": "2H", "quadrupole_coupling_size_MHz": 0.199, "highest_NQR_line_MHz": 0.152}, "H10": {"Vzz_1e21_V_per_m2": 2.89, "asymmetry": 0.08, "isotope": "2H", "quadrupole_coupling_size_MHz": 0.2, "highest_NQR_line_MHz": 0.154}, "H11": {"Vzz_1e21_V_per_m2": 2.83, "asymmetry": 0.03, "isotope": "2H", "quadrupole_coupling_size_MHz": 0.195, "highest_NQR_line_MHz": 0.148}, "H12": {"Vzz_1e21_V_per_m2": 2.83, "asymmetry": 0.07, "isotope": "2H", "quadrupole_coupling_size_MHz": 0.195, "highest_NQR_line_MHz": 0.15}, "H13": {"Vzz_1e21_V_per_m2": 2.9, "asymmetry": 0.07, "isotope": "2H", "quadrupole_coupling_size_MHz": 0.2, "highest_NQR_line_MHz": 0.154}, "H14": {"Vzz_1e21_V_per_m2": 2.83, "asymmetry": 0.03, "isotope": "2H", "quadrupole_coupling_size_MHz": 0.195, "highest_NQR_line_MHz": 0.148}, "H15": {"Vzz_1e21_V_per_m2": 2.77, "asymmetry": 0.02, "isotope": "2H", "quadrupole_coupling_size_MHz": 0.192, "highest_NQR_line_MHz": 0.145}, "Cu": {"Vzz_1e21_V_per_m2": -18.1, "asymmetry": 0.02, "Vzz_axis": "towards a neighbouring N", "isotope": "63Cu", "quadrupole_coupling_size_MHz": 96.0, "highest_NQR_line_MHz": 48.0}, "C1": {"Vzz_1e21_V_per_m2": 2.9, "asymmetry": 0.18}, "C2": {"Vzz_1e21_V_per_m2": 3.02, "asymmetry": 0.22}, "C3": {"Vzz_1e21_V_per_m2": 3.84, "asymmetry": 0.45}, "C4": {"Vzz_1e21_V_per_m2": 2.96, "asymmetry": 0.16}, "C5": {"Vzz_1e21_V_per_m2": -2.43, "asymmetry": 0.73}, "C6": {"Vzz_1e21_V_per_m2": 0.86, "asymmetry": 0.61}, "C7": {"Vzz_1e21_V_per_m2": 2.77, "asymmetry": 0.22}, "C8": {"Vzz_1e21_V_per_m2": 3.45, "asymmetry": 0.35}, "C9": {"Vzz_1e21_V_per_m2": 2.54, "asymmetry": 0.17}, "C10": {"Vzz_1e21_V_per_m2": 3.84, "asymmetry": 0.44}, "C11": {"Vzz_1e21_V_per_m2": 2.61, "asymmetry": 0.08}, "C12": {"Vzz_1e21_V_per_m2": 3.07, "asymmetry": 0.13}, "C13": {"Vzz_1e21_V_per_m2": 3.09, "asymmetry": 0.22}, "C14": {"Vzz_1e21_V_per_m2": 2.78, "asymmetry": 0.17}, "C15": {"Vzz_1e21_V_per_m2": 0.86, "asymmetry": 0.67}, "C16": {"Vzz_1e21_V_per_m2": 2.78, "asymmetry": 0.23}, "C17": {"Vzz_1e21_V_per_m2": 3.4, "asymmetry": 0.09}, "O1": {"Vzz_1e21_V_per_m2": 9.85, "asymmetry": 1.0, "isotope": "17O", "quadrupole_coupling_size_MHz": 6.1, "highest_NQR_line_MHz": 1.61}, "O2": {"Vzz_1e21_V_per_m2": 10.3, "asymmetry": 0.88, "isotope": "17O", "quadrupole_coupling_size_MHz": 6.39, "highest_NQR_line_MHz": 1.72}, "O3": {"Vzz_1e21_V_per_m2": 9.97, "asymmetry": 0.94, "isotope": "17O", "quadrupole_coupling_size_MHz": 6.17, "highest_NQR_line_MHz": 1.65}, "O4": {"Vzz_1e21_V_per_m2": 10.2, "asymmetry": 0.95, "isotope": "17O", "quadrupole_coupling_size_MHz": 6.31, "highest_NQR_line_MHz": 1.68}}}, "structure": {"cell": {"a": 7.85, "b": 8.444, "c": 11.784, "alpha": 74.2, "beta": 74.71, "gamma": 82.29}, "sites": [["N", "2i", 0.1429, 0.0232, 0.1894], ["H", "2i", -0.0111, 0.5387, 0.1647], ["H", "2i", -0.0015, 0.7463, 0.2772], ["H", "2i", 0.13, 0.4506, 0.5717], ["H", "2i", 0.119, 0.5982, 0.942], ["H", "2i", 0.2144, 0.2464, 0.1896], ["H", "2i", 0.3427, 0.5238, 0.5181], ["H", "2i", 0.2703, 0.8504, 0.8359], ["H", "2i", 0.2365, 0.4928, 0.6751], ["H", "2i", 0.3861, 0.4333, 0.0186], ["H", "2i", 0.4367, 0.044, 0.7612], ["H", "2i", 0.4377, 0.3344, 0.4048], ["H", "2i", 0.4084, 0.7028, 0.3194], ["H", "2i", 0.4379, 0.5009, 0.1955], ["H", "2i", 0.509, 0.7972, 0.4616], ["H", "2i", 0.4337, 0.8504, 0.6046], ["Cu", "2i", 0.0389, 0.998, 0.3861], ["C", "2i", 0.0537, 0.6522, 0.118], ["C", "2i", 0.0599, 0.7655, 0.1814], ["C", "2i", 0.1366, 0.7073, 0.5558], ["C", "2i", 0.1288, 0.6847, 0.9927], ["C", "2i", 0.1451, 0.9121, 0.1219], ["C", "2i", 0.2168, 0.5329, 0.5835], ["C", "2i", 0.2154, 0.8264, 0.9331], ["C", "2i", 0.2203, 0.1602, 0.1347], ["C", "2i", 0.2287, 0.9419, 0.9961], ["C", "2i", 0.2895, 0.1226, 0.477], ["C", "2i", 0.313, 0.2014, 0.0108], ["C", "2i", 0.3214, 0.0899, 0.9389], ["C", "2i", 0.3979, 0.3497, 0.9612], ["C", "2i", 0.4217, 0.1288, 0.8181], ["C", "2i", 0.4577, 0.2061, 0.4538], ["C", "2i", 0.4937, 0.3861, 0.8426], ["C", "2i", 0.5073, 0.2733, 0.7718], ["O", "2i", 0.0757, 0.7751, 0.6426], ["O", "2i", 0.1363, 0.7719, 0.4456], ["O", "2i", 0.192, 0.0936, 0.5835], ["O", "2i", 0.2583, 0.0897, 0.3865]], "relaxed_in": "r²SCAN+rVV10", "starting_structure": "a measured one from the Crystallography Open Database"}, "ground_state": {"method": "r²SCAN+rVV10", "program": "dft", "energy_above_hull_meV_per_atom": 166, "magnetic_order": "antiferromagnetic"}, "notes_on_the_results": {"notes": ["By Löwdin's projections, Cu's d orbitals hold 9.29 electrons, and dxy + dx²−y² − (dxz + dyz)/2 − dz² is −0.60, with z along the axis of Vzz. These counts move charge from anions to cations, so they compare only between sites with like neighbours, and to about 0.03 electron. A positive imbalance makes Vzz more positive, but uneven p orbitals, which aren't counted, often outweigh it.", "Where the asymmetry is near 1, Vzz's sign and axis say little.", "The remaining notes are on the crystal's structure and ground state.", "Its volume ends 7% smaller than in the measured structure from which it began. The calculation leaves out thermal and zero-point expansion."]}, "run_times": {"this_property": ["r²SCAN+rVV10 single point with electric field gradients (76 atoms, 72 k-points, spin-polarised): 11 min on 16 vCPUs (Intel Xeon).", "r²SCAN+rVV10 single point (76 atoms, 72 k-points, spin-polarised): 9.9 min on 16 vCPUs (Intel Xeon).", "Together these used 5.5 vCPU-hours."]}}